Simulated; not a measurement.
{"formula": "V5MoRh2", "space_group": "Amm2", "property": "relaxed structure and formation energy", "method": {"name": "r²SCAN", "program": "dft", "known_error": "On magnetic metals in our tests, it missed measured formation enthalpies by 0.08 eV per atom and volumes by 2% on average. Its competing phases and elements may have used any of our builds. Put on one zero, their energies agreed within 0.13 meV per atom in nine of ten, but about one magnetic run in fifty ended in another state."}, "notes": ["A learned potential took the relaxation's first steps, and DFT finished it. No distortion of lower symmetry was looked for, except any that an order of spins or orbitals brings, so the crystal may be unstable against one.", "The hull is built from a list of measured and predicted phases of these elements, in the same method. Most of those were relaxed by a learned potential and then loosely by DFT, which in a few left the potential's cell as it was.", "In our tests the cohesive energies of 22 transition metals missed by 0.4 eV per atom on average, and a compound carries its elements' errors in proportion.", "The states at the Fermi level are averaged over about 0.1 eV.", "A label such as V1 counts that element's sites, in the structure's order.", "The formation energy is relative to bcc V, bcc Mo and fcc Rh.", "Our list of phases has no other structure of this formula, so none was compared."], "caution": "Some of these results are doubtful; see the notes after them.", "structure": {"cell": {"a": 4.209, "b": 6.051, "c": 8.535}, "sites": [["V", "2a", 0, 0, 0], ["V", "4d", 0, 0.242, 0.2516], ["V", "4e", 0.5, 0.2393, 0.0044], ["Mo", "2b", 0.5, 0, 0.2569], ["Rh", "2a", 0, 0, 0.5116], ["Rh", "2b", 0.5, 0, 0.7484]], "relaxed_in": "r²SCAN", "before_relaxation": {"source": "a calculated one from the Open Quantum Materials Database", "space_group": "Amm2", "cell": {"a": 4.206, "b": 6.043, "c": 8.582}, "sites": [["V", "2a", 0, 0, 0], ["V", "4d", 0, 0.241, 0.2505], ["V", "4e", 0.5, 0.2357, 0.0043], ["Mo", "2b", 0.5, 0, 0.2571], ["Rh", "2a", 0, 0, 0.51], ["Rh", "2b", 0.5, 0, 0.749]]}}, "values": {"formation_energy_eV_per_atom": -0.288, "energy_above_hull_meV_per_atom": 48, "cohesive_energy_eV_per_atom": 5.27, "band_gap_eV": 0.0, "states_at_fermi_level_per_eV_per_atom": 0.93, "unenhanced_sommerfeld_coefficient_mJ_per_K2_per_mol_of_atoms": 2.19, "density_g_per_cm3": 8.5, "volume_Å3_per_atom": 13.59, "magnetic_order": "ferrimagnetic", "kind_of_order_is_decided_in_this_method": false, "net_moment_μB_per_formula_unit": 0.92, "dimensions_of_bonding": 3, "is_polar": true, "nearest_neighbours_Å": {"V–V": 2.55, "V–Mo": 2.56, "V–Rh": 2.58}, "neighbours": {"V1": "8 V (4 at 2.55, 2 at 2.60 and 2 at 2.63 Å), 4 Rh (2 at 3.01 and 2 at 3.03 Å) and 2 Mo at 3.04 Å", "V2": "2 Mo at 2.56 Å, 4 Rh (1 at 2.58, 2 at 2.62 and 1 at 2.66 Å) and 8 V at 2.60 to 3.12 Å", "V3": "8 V (2 at 2.55 and 6 at 2.90 to 3.16 Å), 2 Mo at 2.60 and 2.64 Å and 4 Rh (1 at 2.61, 1 at 2.62 and 2 at 2.63 Å)", "Mo": "10 V (8 at 2.56 to 2.64 and 2 at 3.04 Å) and 4 Rh at 3.03 Å", "Rh1": "10 V (8 at 2.58 to 2.66 and 2 at 3.03 Å), 2 Rh at 2.92 Å and 2 Mo at 3.03 Å", "Rh2": "10 V (2 at 2.61, 6 at 2.62 and 2 at 3.01 Å), 2 Rh at 2.92 Å and 2 Mo at 3.03 Å"}, "lowest_mixture_of_other_formulas": [{"formula": "V3Rh", "space_group": "Pm-3n", "share_of_atoms": 0.625, "formation_energy_eV_per_atom": -0.365, "structure_is_from": "the Materials Project"}, {"formula": "VMo2", "space_group": "I4/mmm", "share_of_atoms": 0.188, "formation_energy_eV_per_atom": -0.131, "structure_is_from": "Alexandria"}, {"formula": "VRh", "space_group": "Cmmm", "share_of_atoms": 0.188, "formation_energy_eV_per_atom": -0.442, "structure_is_from": "the Materials Project"}], "energy_above_that_mixture_meV_per_atom": 48}, "notes_on_the_results": {"notes": ["The magnetic order is undecided, since the lowest states are too close to rank with confidence. DFT often gives a metal weak moments that the real one lacks, so this one's may not be real."]}, "run_times": {"relaxation_and_ground_state": ["The learned potential PET-OMat, first guess at the structure, which DFT may not use (8 atoms): 7 s on 4 vCPUs (AMD EPYC).", "r²SCAN single point (8 atoms, 90 k-points, spin-polarised): 44 s on 4 vCPUs (AMD EPYC).", "r²SCAN single point, 6 runs (16 atoms, 144 k-points, spin-polarised, light settings): 91 s to 4.7 min each on 16 vCPUs (AMD EPYC), summing to 18 min.", "r²SCAN relaxation, 3 runs: from 12 s (8 atoms, 360 k-points, 5 steps) to 36 s (16 atoms, 200 k-points, spin-polarised, 5 steps) on 16 vCPUs (AMD EPYC), summing to 77 s.", "r²SCAN single point, 13 runs (8 atoms): from 13 s (288 k-points, light settings) to 44 s (288 k-points, spin-polarised, light settings) on 4 vCPUs (AMD EPYC), summing to 6.3 min.", "r²SCAN single point, 7 runs (spin-polarised): from 20 s (8 atoms, 768 k-points) to 84 s (16 atoms, 384 k-points) on 16 vCPUs, summing to 4.8 min.", "r²SCAN single point with band energies (8 atoms, 768 k-points, bands at 346 k-points, spin-polarised): 32 s on 16 vCPUs (AMD EPYC).", "Together these used 6.9 vCPU-hours."]}}